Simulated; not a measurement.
{"formula": "Ba3Co2RuO9", "space_group": "Cm", "property": "a calculation that gave no result", "of": {"calculation": "a slab", "settings": {"faces": 3, "most_electrons": 3000, "hybrid_electrons": 1650, "states": true, "thickness": 12, "hybrid": true}, "face": "(0 0 1)", "cut": "2 of 2"}, "method": {"name": "a slab, for the crystal as relaxed in r²SCAN+U (U = 2.3 eV on Co)", "program": "dft"}, "notes": ["The remaining notes are on the crystal's structure and ground state.", "r²SCAN+U can choose the wrong magnetic order, or give one to a crystal that really has none.", "With a U, an order of the d orbitals can distort a crystal far more than it really does."], "caution": "The crystal's structure or ground state is in some doubt; see the notes after the results.", "structure": {"cell": {"a": 9.864, "b": 5.681, "c": 7.787, "beta": 114.71}, "sites": [["Ba", "2a", 0, 0, 0], ["Ba", "2a", 0.2104, 0, 0.6295], ["Ba", "2a", 0.4349, 0, 0.2996], ["Co", "2a", 0.7212, 0, 0.1603], ["Co", "2a", 0.8366, 0, 0.5038], ["Ru", "2a", 0.5985, 0, 0.7969], ["O", "2a", 0.5134, 0, 0.9864], ["O", "2a", 0.7202, 0, 0.6573], ["O", "2a", 0.9253, 0, 0.3304], ["O", "4b", 0.2055, 0.2819, 0.3276], ["O", "4b", 0.2375, 0.279, 0.9891], ["O", "4b", 0.4702, 0.2518, 0.6581]], "relaxed_in": "r²SCAN+U (U = 2.3 eV on Co)", "starting_structure": "a guess, made by putting other elements into another crystal's structure, and relaxing or resizing it with learned potentials"}, "ground_state": {"method": "r²SCAN+U", "program": "dft", "energy_above_hull_meV_per_atom": 10, "magnetic_order": "antiferromagnetic"}, "notes_on_the_results": {"notes": ["The slab of (0 0 1) gave no values. A run needed more time or memory than it was given.", "The remaining notes are on the crystal's structure and ground state.", "The crystal's structure is within 0.1 Å of space group R3m.", "The crystal's relaxation began in space group R3m with 15 atoms in the primitive cell, and didn't keep that symmetry.", "Against the structure on which the magnetic orders were first compared, the lowest one's relaxation shifts atoms by up to 0.06 Å.", "The crystal has moments on Ru, which has no U, and in our tests on such compounds the gap in r²SCAN+U was typically a third of HSE06's.", "The ground state leaves out spin–orbit coupling, which is strong on Ru, and can change or remove the moments, and with them the order and any gap."]}, "run_times": {"this_calculation": ["The learned potential PET-OMat, first guess at the structure, which DFT may not use (30 atoms): 12 s on 4 vCPUs (AMD EPYC).", "The learned potential PET-OMat, screening and relaxations of candidate slabs, 5 runs: from 70 s (at most 96 atoms, 1 face) to 4.5 min (at most 96 atoms, 9 faces) on 16 vCPUs, summing to 13 min.", "r²SCAN+U single point, 7 runs (spin-polarised): from 25 s (30 atoms, 36 k-points) to 32 min (150 atoms, 6 k-points, cell with vacuum) on 16 vCPUs (AMD EPYC), summing to 51 min.", "r²SCAN+U single point, 3 runs (150 atoms, spin-polarised, cell with vacuum): from 11 min (6 k-points) to 75 min (35 k-points) on 32 vCPUs (AMD EPYC), summing to 2.5 h.", "r²SCAN+U single point, with its SCF unconverged, 3 runs (90 atoms, 12 k-points, spin-polarised, cell with vacuum): 73 min to 2.0 h each on 16 vCPUs (AMD EPYC), summing to 4.9 h.", "r²SCAN+U single point, unfinished (90 atoms, 12 k-points, spin-polarised, cell with vacuum): 5.0 h on 32 vCPUs (AMD EPYC).", "r²SCAN+U single point, out of memory (90 atoms, 12 k-points, spin-polarised, cell with vacuum): 10 s on 32 vCPUs (AMD EPYC).", "r²SCAN+U single point with band energies (30 atoms, 24 k-points, bands at 1 k-point, spin-polarised): 24 s on 16 vCPUs (AMD EPYC).", "HSE06 single point with band energies (30 atoms, 24 k-points, bands at 4 k-points, spin-polarised): 4.0 min on 16 vCPUs (AMD EPYC).", "Together these used 337 vCPU-hours."]}}